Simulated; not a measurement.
{"formula": "Ba6Y2Co4O15", "space_group": "P2/c", "property": "band gap", "method": {"name": "HSE06, without phonons or spin–orbit coupling", "program": "dft", "known_error": "In our tests on 44 magnetic insulators of 3d metals, HSE06 missed the measured gap, mostly an edge of absorption, by 0.7 eV on average, and was usually too wide."}, "notes": ["Whether the gap is direct is judged in the zone of the magnetic cell, which is twice as large as the crystal's primitive cell and folds its bands.", "Excitations within a partly filled d shell can absorb light far below this gap.", "The remaining notes are on the crystal's structure and ground state.", "r²SCAN+U can choose the wrong magnetic order, or give one to a crystal that really has none."], "values": {"band_gap_eV": 3.21, "gap_type": "direct", "least_direct_gap_eV": 3.21, "sizes_of_the_largest_moments_within_atomic_spheres_μB": {"Co": 2.87, "O": 0.26}}, "structure": {"cell": {"a": 7.982, "b": 5.981, "c": 18.304, "beta": 90.97}, "sites": [["Ba", "2e", 0, 0.2089, 0.25], ["Ba", "2f", 0.5, 0.1707, 0.25], ["Ba", "4g", 0.0199, 0.2506, 0.5888], ["Ba", "4g", 0.4975, 0.2529, 0.9224], ["Y", "4g", 0.2456, 0.2469, 0.411], ["Co", "4g", 0.2338, 0.2789, 0.763], ["Co", "4g", 0.2464, 0.2467, 0.0637], ["O", "2e", 0, 0.6934, 0.25], ["O", "4g", 0.0422, 0.269, 0.1074], ["O", "4g", 0.2351, 0.0111, 0.5029], ["O", "4g", 0.2345, 0.484, 0.993], ["O", "4g", 0.2494, 0.0472, 0.8359], ["O", "4g", 0.2796, 0.4589, 0.3095], ["O", "4g", 0.3005, 0.1467, 0.6808], ["O", "4g", 0.4685, 0.2575, 0.0892]], "relaxed_in": "r²SCAN+U (U = 2.3 eV on Co)", "starting_structure": "a calculated one from the Materials Project"}, "ground_state": {"method": "r²SCAN+U", "program": "dft", "energy_above_hull_meV_per_atom": 0, "band_gap_eV": 1.86, "magnetic_order": "antiferromagnetic"}, "run_times": {"this_property": ["HSE06 single point with band energies (108 atoms, 4 k-points, bands at 2 k-points, spin-polarised): 7.2 min on 32 vCPUs (Intel Xeon)."]}}